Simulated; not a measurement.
{"material": "amorphous Si₀.₆Be₀.₄O₁.₆ on 4H-SiC", "family": "amorphous insulators on GaN and silicon carbide", "design": {"channel": "4H-SiC", "host": "Si", "guest": "Be", "share": 0.4, "nitrogen": 0}, "what": "one periodic stack of amorphous Si₀.₆Be₀.₄O₁.₆ and 4H-SiC(0001), with two interfaces", "formula": "Be18C120H24O84Si147", "method": "Quenched from the melt with the learned potential PET-MAD, and partly relaxed in r²SCAN with the channel's inner planes held. The barriers use this stack's line-up, HSE06 edges for the channel, and dielectric-dependent PBE0 edges for the vibrating glass. The channel is two mirrored halves, whose backs are capped with hydrogen and face each other across a gap.", "check_against_measurements": {"summary": "Barriers for holes were compared with 18 photoemission values from three groups, mostly of simple oxides on GaN. A change of insulator within one group's values was 0.63 eV off, against 1.03 eV for predicting no change, but among the metal oxides alone it was hardly better than predicting no change. Barriers for electrons failed the same check (1.6 eV off, no better than no change), and oxynitrides, the interface's own dipole and the other properties are unchecked.", "properties": {"barrier for holes": {"bar": "missed, with an error in a change of 0.63 eV, where 0.5 was allowed and predicting no change gives 1.03", "least_change_taken_as_resolved": "0.65 eV"}}, "failed": {"barrier for electrons": "an error in a change of 1.63 eV, against a bar of 0.50 and 1.60 for predicting no change"}}, "known_limit": "Against 12 measured cases on GaN and SiC, ten of this method's conduction edges were within about 0.8 eV, as often high as low. MgO's was about 3 eV too low, and that of an oxide of Al and Ti 1.5 eV too high. So a change in the barrier for electrons between insulators was no better than predicting none.", "caveats": ["By our own rule, a cell is partly crystallised if its cations' strongest Bragg peak is over half a perfect crystal's. Glassy ones have 0.15 to 0.4 of it, and some lie between.", "The hybrid's gaps of these glasses can miss those of real films by about 2 eV either way. Silica's is 9.9 eV against a measured 8.9 (Afanas'ev and Stesmans, 2000), and MgO's barriers on GaN are 2.3 eV for holes and 0.1 for electrons, against a measured 1.2 and 2.8 (Supardan and colleagues, 2019)."], "against_photoemission": "This very pair wasn't compared. In the check's SiO₂ on 4H-SiC, the insulator's conduction edge over the channel's valence edge is 0.13 eV above one group's measured value, and the barrier for holes is 0.88 eV above one group's measured value. This design may miss by another amount.", "quench_ps": 13.8, "partly_crystallised": false, "strongest_bragg_peak_of_the_cations": 0.164, "barriers_ev": {"electrons": 2.514, "holes": 3.612}, "r2scan_gap_at_one_k_point_ev": 2.917, "largest_force_left_ev_angstrom": 0.068, "structure_from_learned_potential": {"lattice_angstrom": [[9.228, 5.328, 0.0], [-9.228, 5.328, 0.0], [0.0, 0.0, 47.208]], "sites_fractional": [["Si", 0.0015, 0.5007, 0.5791], ["Si", 0.1654, 0.8324, 0.5799], ["Si", 0.997, 0.0023, 0.581], ["Si", 0.1647, 0.3375, 0.5809], ["Si", 0.336, 0.6721, 0.5818], ["Si", 0.3321, 0.1697, 0.5815], ["Si", 0.5055, 0.4965, 0.5808], ["Si", 0.6628, 0.8317, 0.5806], ["Si", 0.4952, 0.9967, 0.5812], ["Si", 0.6675, 0.3301, 0.5782], ["Si", 0.835, 0.6647, 0.5788], ["Si", 0.832, 0.1613, 0.5815], ["C", 0.1677, 0.667, 0.5666], ["C", 0.3297, 0.0009, 0.5677], ["C", 0.1643, 0.1687, 0.5679], ["C", 0.3381, 0.5019, 0.5692], ["C", 0.4998, 0.8334, 0.5664], ["C", 0.5008, 0.3319, 0.5665], ["C", 0.6682, 0.6651, 0.5678], ["C", 0.8307, 0.9972, 0.5668], ["C", 0.6663, 0.1632, 0.5678], ["C", 0.8344, 0.5001, 0.566], ["C", 0.9984, 0.8343, 0.5678], ["C", 0.9967, 0.3319, 0.5673], ["Si", 0.1676, 0.6671, 0.527], ["Si", 0.3326, 0.0, 0.5276], ["Si", 0.1661, 0.1671, 0.5276], ["Si", 0.3346, 0.5005, 0.5279], ["Si", 0.4999, 0.8335, 0.5272], ["Si", 0.4995, 0.3329, 0.5269], ["Si", 0.6668, 0.6663, 0.5271], ["Si", 0.8326, 0.9998, 0.5272], ["Si", 0.6666, 0.1654, 0.5274], ["Si", 0.8337, 0.5004, 0.5264], ["Si", 0.9994, 0.8336, 0.5271], ["Si", 0.9991, 0.3326, 0.5272], ["C", 0.1667, 0.5, 0.5139], ["C", 0.3333, 0.8333, 0.5139], ["C", 0.1667, 1.0, 0.5139], ["C", 0.3333, 0.3333, 0.5139], ["C", 0.5, 0.6667, 0.5139], ["C", 0.5, 0.1667, 0.5139], ["C", 0.6667, 0.5, 0.5139], ["C", 0.8333, 0.8333, 0.5139], ["C", 0.6667, 1.0, 0.5139], ["C", 0.8333, 0.3333, 0.5139], ["C", 0.0, 0.6667, 0.5139], ["C", 0.0, 0.1667, 0.5139], ["Si", 0.1667, 0.5, 0.4738], ["Si", 0.3333, 0.8333, 0.4738], ["Si", 0.1667, 1.0, 0.4738], ["Si", 0.3333, 0.3333, 0.4738], ["Si", 0.5, 0.6667, 0.4738], ["Si", 0.5, 0.1667, 0.4738], ["Si", 0.6667, 0.5, 0.4738], ["Si", 0.8333, 0.8333, 0.4738], ["Si", 0.6667, 1.0, 0.4738], ["Si", 0.8333, 0.3333, 0.4738], ["Si", 0.0, 0.6667, 0.4738], ["Si", 0.0, 0.1667, 0.4738], ["C", 0.1667, 0.6667, 0.4605], ["C", 0.3333, 0.0, 0.4605], ["C", 0.1667, 0.1667, 0.4605], ["C", 0.3333, 0.5, 0.4605], ["C", 0.5, 0.8333, 0.4605], ["C", 0.5, 0.3333, 0.4605], ["C", 0.6667, 0.6667, 0.4605], ["C", 0.8333, 0.0, 0.4605], ["C", 0.6667, 0.1667, 0.4605], ["C", 0.8333, 0.5, 0.4605], ["C", 0.0, 0.8333, 0.4605], ["C", 0.0, 0.3333, 0.4605], ["Si", 0.1667, 0.6667, 0.4205], ["Si", 0.3333, 0.0, 0.4205], ["Si", 0.1667, 0.1667, 0.4205], ["Si", 0.3333, 0.5, 0.4205], ["Si", 0.5, 0.8333, 0.4205], ["Si", 0.5, 0.3333, 0.4205], ["Si", 0.6667, 0.6667, 0.4205], ["Si", 0.8333, 0.0, 0.4205], ["Si", 0.6667, 0.1667, 0.4205], ["Si", 0.8333, 0.5, 0.4205], ["Si", 0.0, 0.8333, 0.4205], ["Si", 0.0, 0.3333, 0.4205], ["C", 1.0, 0.5, 0.4073], ["C", 0.1667, 0.8333, 0.4073], ["C", 0.0, 0.0, 0.4073], ["C", 0.1667, 0.3333, 0.4073], ["C", 0.3333, 0.6667, 0.4073], ["C", 0.3333, 0.1667, 0.4073], ["C", 0.5, 0.5, 0.4073], ["C", 0.6667, 0.8333, 0.4073], ["C", 0.5, 1.0, 0.4073], ["C", 0.6667, 0.3333, 0.4073], ["C", 0.8333, 0.6667, 0.4073], ["C", 0.8333, 0.1667, 0.4073], ["Si", 1.0, 0.5, 0.3672], ["Si", 0.1667, 0.8333, 0.3672], ["Si", 0.0, 0.0, 0.3672], ["Si", 0.1667, 0.3333, 0.3672], ["Si", 0.3333, 0.6667, 0.3672], ["Si", 0.3333, 0.1667, 0.3672], ["Si", 0.5, 0.5, 0.3672], ["Si", 0.6667, 0.8333, 0.3672], ["Si", 0.5, 1.0, 0.3672], ["Si", 0.6667, 0.3333, 0.3672], ["Si", 0.8333, 0.6667, 0.3672], ["Si", 0.8333, 0.1667, 0.3672], ["C", 0.1667, 0.6667, 0.3538], ["C", 0.3333, 0.0, 0.3538], ["C", 0.1667, 0.1667, 0.3538], ["C", 0.3333, 0.5, 0.3538], ["C", 0.5, 0.8333, 0.3538], ["C", 0.5, 0.3333, 0.3538], ["C", 0.6667, 0.6667, 0.3538], ["C", 0.8333, 0.0, 0.3538], ["C", 0.6667, 0.1667, 0.3538], ["C", 0.8333, 0.5, 0.3538], ["C", 0.0, 0.8333, 0.3538], ["C", 0.0, 0.3333, 0.3538], ["H", 0.1667, 0.6667, 0.3311], ["H", 0.3333, 0.0, 0.3311], ["H", 0.1667, 0.1667, 0.3311], ["H", 0.3333, 0.5, 0.3311], ["H", 0.5, 0.8333, 0.3311], ["H", 0.5, 0.3333, 0.3311], ["H", 0.6667, 0.6667, 0.3311], ["H", 0.8333, 0.0, 0.3311], ["H", 0.6667, 0.1667, 0.3311], ["H", 0.8333, 0.5, 0.3311], ["H", 0.0, 0.8333, 0.3311], ["H", 0.0, 0.3333, 0.3311], ["Si", 0.9983, 0.4999, 0.0018], ["Si", 0.1683, 0.839, 0.9991], ["Si", 0.0034, 0.9995, 0.9979], ["Si", 0.1662, 0.3384, 0.0003], ["Si", 0.333, 0.6706, 0.999], ["Si", 0.3405, 0.1748, 0.9989], ["Si", 0.5011, 0.5056, 0.0015], ["Si", 0.668, 0.842, 0.9994], ["Si", 0.5047, 0.0052, 0.0003], ["Si", 0.6677, 0.34, 0.0007], ["Si", 0.8375, 0.6706, 0.9996], ["Si", 0.8365, 0.17, 0.0024], ["C", 0.1657, 0.6692, 0.0126], ["C", 0.3376, 0.0062, 0.0124], ["C", 0.17, 0.1705, 0.0115], ["C", 0.3336, 0.5039, 0.0132], ["C", 0.5006, 0.8369, 0.0135], ["C", 0.5027, 0.3384, 0.0143], ["C", 0.67, 0.6739, 0.0121], ["C", 0.8372, 0.0027, 0.0131], ["C", 0.6691, 0.173, 0.0135], ["C", 0.8336, 0.503, 0.0139], ["C", 0.0012, 0.8353, 0.0136], ["C", 0.0018, 0.3367, 0.0152], ["Si", 0.1665, 0.6673, 0.053], ["Si", 0.3339, 0.0011, 0.0528], ["Si", 0.1672, 0.167, 0.0525], ["Si", 0.3331, 0.5006, 0.0533], ["Si", 0.4999, 0.8337, 0.0532], ["Si", 0.5002, 0.3336, 0.0538], ["Si", 0.6677, 0.6687, 0.0529], ["Si", 0.8343, 0.9999, 0.0531], ["Si", 0.6667, 0.1679, 0.0536], ["Si", 0.8333, 0.5006, 0.0537], ["Si", 0.0, 0.8336, 0.0531], ["Si", 0.0006, 0.334, 0.0543], ["C", 0.1667, 0.5, 0.0666], ["C", 0.3333, 0.8333, 0.0666], ["C", 0.1667, 1.0, 0.0666], ["C", 0.3333, 0.3333, 0.0666], ["C", 0.5, 0.6667, 0.0666], ["C", 0.5, 0.1667, 0.0666], ["C", 0.6667, 0.5, 0.0666], ["C", 0.8333, 0.8333, 0.0666], ["C", 0.6667, 1.0, 0.0666], ["C", 0.8333, 0.3333, 0.0666], ["C", 0.0, 0.6667, 0.0666], ["C", 0.0, 0.1667, 0.0666], ["Si", 0.1667, 0.5, 0.1067], ["Si", 0.3333, 0.8333, 0.1067], ["Si", 0.1667, 1.0, 0.1067], ["Si", 0.3333, 0.3333, 0.1067], ["Si", 0.5, 0.6667, 0.1067], ["Si", 0.5, 0.1667, 0.1067], ["Si", 0.6667, 0.5, 0.1067], ["Si", 0.8333, 0.8333, 0.1067], ["Si", 0.6667, 1.0, 0.1067], ["Si", 0.8333, 0.3333, 0.1067], ["Si", 0.0, 0.6667, 0.1067], ["Si", 0.0, 0.1667, 0.1067], ["C", 0.1667, 0.6667, 0.12], ["C", 0.3333, 0.0, 0.12], ["C", 0.1667, 0.1667, 0.12], ["C", 0.3333, 0.5, 0.12], ["C", 0.5, 0.8333, 0.12], ["C", 0.5, 0.3333, 0.12], ["C", 0.6667, 0.6667, 0.12], ["C", 0.8333, 0.0, 0.12], ["C", 0.6667, 0.1667, 0.12], ["C", 0.8333, 0.5, 0.12], ["C", 0.0, 0.8333, 0.12], ["C", 0.0, 0.3333, 0.12], ["Si", 0.1667, 0.6667, 0.16], ["Si", 0.3333, 0.0, 0.16], ["Si", 0.1667, 0.1667, 0.16], ["Si", 0.3333, 0.5, 0.16], ["Si", 0.5, 0.8333, 0.16], ["Si", 0.5, 0.3333, 0.16], ["Si", 0.6667, 0.6667, 0.16], ["Si", 0.8333, 0.0, 0.16], ["Si", 0.6667, 0.1667, 0.16], ["Si", 0.8333, 0.5, 0.16], ["Si", 0.0, 0.8333, 0.16], ["Si", 0.0, 0.3333, 0.16], ["C", 1.0, 0.5, 0.1732], ["C", 0.1667, 0.8333, 0.1732], ["C", 0.0, 0.0, 0.1732], ["C", 0.1667, 0.3333, 0.1732], ["C", 0.3333, 0.6667, 0.1732], ["C", 0.3333, 0.1667, 0.1732], ["C", 0.5, 0.5, 0.1732], ["C", 0.6667, 0.8333, 0.1732], ["C", 0.5, 1.0, 0.1732], ["C", 0.6667, 0.3333, 0.1732], ["C", 0.8333, 0.6667, 0.1732], ["C", 0.8333, 0.1667, 0.1732], ["Si", 1.0, 0.5, 0.2133], ["Si", 0.1667, 0.8333, 0.2133], ["Si", 0.0, 0.0, 0.2133], ["Si", 0.1667, 0.3333, 0.2133], ["Si", 0.3333, 0.6667, 0.2133], ["Si", 0.3333, 0.1667, 0.2133], ["Si", 0.5, 0.5, 0.2133], ["Si", 0.6667, 0.8333, 0.2133], ["Si", 0.5, 1.0, 0.2133], ["Si", 0.6667, 0.3333, 0.2133], ["Si", 0.8333, 0.6667, 0.2133], ["Si", 0.8333, 0.1667, 0.2133], ["C", 0.1667, 0.6667, 0.2267], ["C", 0.3333, 0.0, 0.2267], ["C", 0.1667, 0.1667, 0.2267], ["C", 0.3333, 0.5, 0.2267], ["C", 0.5, 0.8333, 0.2267], ["C", 0.5, 0.3333, 0.2267], ["C", 0.6667, 0.6667, 0.2267], ["C", 0.8333, 0.0, 0.2267], ["C", 0.6667, 0.1667, 0.2267], ["C", 0.8333, 0.5, 0.2267], ["C", 0.0, 0.8333, 0.2267], ["C", 0.0, 0.3333, 0.2267], ["H", 0.1667, 0.6667, 0.2494], ["H", 0.3333, 0.0, 0.2494], ["H", 0.1667, 0.1667, 0.2494], ["H", 0.3333, 0.5, 0.2494], ["H", 0.5, 0.8333, 0.2494], ["H", 0.5, 0.3333, 0.2494], ["H", 0.6667, 0.6667, 0.2494], ["H", 0.8333, 0.0, 0.2494], ["H", 0.6667, 0.1667, 0.2494], ["H", 0.8333, 0.5, 0.2494], ["H", 0.0, 0.8333, 0.2494], ["H", 0.0, 0.3333, 0.2494], ["Si", 0.2826, 0.2315, 0.8245], ["O", 0.0094, 0.8819, 0.8109], ["O", 0.3483, 0.2674, 0.7612], ["Be", 0.3092, 0.7228, 0.9368], ["O", 0.0448, 0.6618, 0.6625], ["O", 0.2346, 0.2473, 0.7116], ["O", 0.4634, 0.4911, 0.7243], ["O", 0.4788, 0.9825, 0.6145], ["O", 0.3059, 0.1052, 0.8043], ["Si", 0.6816, 0.4768, 0.6299], ["O", 0.2744, 0.6555, 0.8589], ["O", 0.848, 0.4897, 0.7897], ["Si", 0.6947, 0.9455, 0.7947], ["Si", 0.599, 0.4577, 0.843], ["Si", 0.5106, 0.1112, 0.7234], ["Si", 0.5999, 0.9448, 0.9456], ["O", 0.5358, 0.8519, 0.8691], ["O", 0.8399, 0.6333, 0.619], ["O", 0.9341, 0.9298, 0.7606], ["Be", 0.5627, 0.9184, 0.8986], ["Be", 0.2456, 0.5926, 0.7436], ["Si", 0.3371, 0.1138, 0.7684], ["Si", 0.9088, 0.0692, 0.6372], ["O", 0.0081, 0.8102, 0.9206], ["O", 0.4666, 0.8363, 0.9242], ["O", 0.5114, 0.3968, 0.9186], ["Si", 0.6334, 0.814, 0.6498], ["O", 0.6922, 0.3722, 0.8417], ["O", 0.132, 0.809, 0.6145], ["O", 0.6999, 0.6832, 0.9197], ["O", 0.2119, 0.3048, 0.807], ["O", 0.0194, 0.3696, 0.7911], ["O", 0.1287, 0.4696, 0.6666], ["Be", 0.7763, 0.3798, 0.814], ["O", 0.0377, 0.6702, 0.8742], ["O", 0.1513, 0.3607, 0.6144], ["O", 0.3382, 0.6902, 0.6155], ["Si", 0.4345, 0.6742, 0.8634], ["O", 0.4318, 0.3386, 0.8397], ["Be", 0.6216, 0.6786, 0.8164], ["O", 0.6667, 0.5576, 0.8149], ["O", 0.8095, 0.2494, 0.8772], ["O", 0.2324, 0.1002, 0.6655], ["O", 0.5318, 0.0185, 0.9658], ["O", 0.1699, 0.8543, 0.9654], ["O", 0.6258, 0.2723, 0.7108], ["O", 0.3202, 0.3797, 0.6533], ["Be", 0.9022, 0.2236, 0.8053], ["O", 0.6458, 0.9417, 0.7628], ["Si", 0.0213, 0.5257, 0.7912], ["Be", 0.4276, 0.8419, 0.6312], ["O", 0.8791, 0.4383, 0.6914], ["Be", 0.8437, 0.5049, 0.9522], ["O", 0.0734, 0.9675, 0.7111], ["O", 0.1737, 0.6767, 0.9202], ["O", 0.5755, 0.9411, 0.8153], ["O", 0.6949, 0.0407, 0.9172], ["O", 0.8651, 0.0729, 0.799], ["Si", 0.0167, 0.6601, 0.6294], ["O", 0.1389, 0.3461, 0.966], ["O", 0.4877, 0.1248, 0.7583], ["O", 0.5453, 0.4961, 0.6169], ["Si", 0.1519, 0.6946, 0.8496], ["Si", 0.7038, 0.2258, 0.8525], ["O", 0.4468, 0.5894, 0.8912], ["O", 0.4932, 0.6347, 0.8357], ["Be", 0.8396, 0.6942, 0.9307], ["O", 0.0093, 0.9823, 0.9641], ["O", 0.0294, 0.1961, 0.657], ["O", 0.1986, 0.9677, 0.7588], ["Be", 0.7434, 0.5646, 0.7849], ["Si", 0.0377, 0.895, 0.7425], ["Be", 0.8255, 0.1969, 0.9057], ["Si", 0.3196, 0.3593, 0.7368], ["O", 0.2278, 0.4274, 0.753], ["O", 0.6638, 0.3646, 0.9641], ["O", 0.8733, 0.5494, 0.9206], ["O", 0.3305, 0.6725, 0.9655], ["O", 0.5094, 0.848, 0.6576], ["O", 0.5011, 0.4933, 0.967], ["Si", 0.987, 0.3227, 0.953], ["Si", 0.0341, 0.6762, 0.9091], ["O", 0.1804, 0.0981, 0.8457], ["O", 0.5894, 0.6526, 0.6598], ["O", 0.1244, 0.6117, 0.7653], ["O", 0.7966, 0.9444, 0.658], ["O", 0.3918, 0.7258, 0.7427], ["Si", 0.5524, 0.8501, 0.7356], ["Si", 0.1601, 0.9622, 0.8259], ["O", 0.0686, 0.5936, 0.8224], ["O", 0.0005, 0.5173, 0.6139], ["O", 0.8482, 0.1822, 0.9679], ["O", 0.6775, 0.5965, 0.7611], ["Be", 0.0748, 0.6596, 0.7378], ["O", 0.6645, 0.4306, 0.6621], ["Si", 0.0497, 0.5414, 0.6843], ["O", 0.3768, 0.2072, 0.9641], ["Be", 0.1623, 0.3641, 0.7831], ["O", 0.7222, 0.5636, 0.7088], ["O", 0.3385, 0.1948, 0.6146], ["O", 0.7914, 0.2492, 0.8215], ["Be", 0.4681, 0.519, 0.6477], ["O", 0.9656, 0.4631, 0.9663], ["O", 0.6799, 0.3462, 0.6127], ["Be", 0.5371, 0.9549, 0.8445], ["Si", 0.223, 0.0973, 0.6987], ["O", 0.844, 0.6483, 0.9653], ["O", 0.6663, 0.8658, 0.9648], ["O", 0.6404, 0.7696, 0.7228], ["Be", 0.9054, 0.9132, 0.7922], ["O", 0.5517, 0.9861, 0.7178], ["O", 0.6573, 0.8174, 0.6144], ["O", 0.9644, 0.3019, 0.9205], ["O", 0.9866, 0.0063, 0.6155], ["Be", 0.0721, 0.8964, 0.949], ["Si", 0.7217, 0.4262, 0.6948], ["Si", 0.5086, 0.361, 0.9517], ["O", 0.2229, 0.8636, 0.8385], ["Be", 0.3013, 0.2142, 0.6441], ["O", 0.8403, 0.1443, 0.6159], ["Si", 0.5752, 0.5568, 0.9021], ["Si", 0.6326, 0.6147, 0.7296], ["O", 0.6427, 0.5379, 0.8725], ["Si", 0.1563, 0.3572, 0.6488], ["O", 0.7292, 0.8149, 0.8017], ["O", 0.9852, 0.7267, 0.7392], ["O", 0.1346, 0.6023, 0.7139], ["O", 0.5461, 0.0923, 0.8557], ["O", 0.3572, 0.0776, 0.7103]]}, "structure_after_r2scan": {"lattice_angstrom": [[9.228, 5.328, 0.0], [-9.228, 5.328, 0.0], [0.0, 0.0, 47.208]], "sites_fractional": [["Si", 0.0011, 0.4991, 0.5792], ["Si", 0.1645, 0.8305, 0.5802], ["Si", 0.9967, 0.0007, 0.5808], ["Si", 0.1649, 0.3356, 0.5807], ["Si", 0.3355, 0.6701, 0.5819], ["Si", 0.3321, 0.1683, 0.5813], ["Si", 0.5043, 0.4945, 0.5805], ["Si", 0.6626, 0.8301, 0.5805], ["Si", 0.4947, 0.9951, 0.5814], ["Si", 0.6669, 0.3284, 0.5782], ["Si", 0.8342, 0.6634, 0.5783], ["Si", 0.8318, 0.1597, 0.5815], ["C", 0.1674, 0.6657, 0.5667], ["C", 0.3293, 0.9993, 0.5679], ["C", 0.1642, 0.1672, 0.5678], ["C", 0.3373, 0.5002, 0.5691], ["C", 0.4997, 0.8321, 0.5665], ["C", 0.5006, 0.3305, 0.5664], ["C", 0.6674, 0.6637, 0.5678], ["C", 0.8303, 0.9956, 0.5668], ["C", 0.666, 0.1618, 0.568], ["C", 0.8341, 0.4987, 0.5661], ["C", 0.9982, 0.833, 0.5679], ["C", 0.9966, 0.3306, 0.5674], ["Si", 0.1676, 0.6669, 0.5271], ["Si", 0.3324, 0.9996, 0.5277], ["Si", 0.166, 0.1668, 0.5276], ["Si", 0.3346, 0.5002, 0.5279], ["Si", 0.4998, 0.8333, 0.5273], ["Si", 0.4995, 0.3326, 0.5269], ["Si", 0.6668, 0.6661, 0.5271], ["Si", 0.8325, 0.9995, 0.5272], ["Si", 0.6665, 0.1649, 0.5275], ["Si", 0.8337, 0.5, 0.5264], ["Si", 0.9994, 0.8334, 0.5271], ["Si", 0.999, 0.3324, 0.5273], ["C", 0.1667, 0.5, 0.5139], ["C", 0.3333, 0.8333, 0.5139], ["C", 0.1667, 1.0, 0.5139], ["C", 0.3333, 0.3333, 0.5139], ["C", 0.5, 0.6667, 0.5139], ["C", 0.5, 0.1667, 0.5139], ["C", 0.6667, 0.5, 0.5139], ["C", 0.8333, 0.8333, 0.5139], ["C", 0.6667, 1.0, 0.5139], ["C", 0.8333, 0.3333, 0.5139], ["C", 0.0, 0.6667, 0.5139], ["C", 0.0, 0.1667, 0.5139], ["Si", 0.1667, 0.5, 0.4738], ["Si", 0.3333, 0.8333, 0.4738], ["Si", 0.1667, 1.0, 0.4738], ["Si", 0.3333, 0.3333, 0.4738], ["Si", 0.5, 0.6667, 0.4738], ["Si", 0.5, 0.1667, 0.4738], ["Si", 0.6667, 0.5, 0.4738], ["Si", 0.8333, 0.8333, 0.4738], ["Si", 0.6667, 1.0, 0.4738], ["Si", 0.8333, 0.3333, 0.4738], ["Si", 0.0, 0.6667, 0.4738], ["Si", 0.0, 0.1667, 0.4738], ["C", 0.1667, 0.6667, 0.4605], ["C", 0.3333, 0.0, 0.4605], ["C", 0.1667, 0.1667, 0.4605], ["C", 0.3333, 0.5, 0.4605], ["C", 0.5, 0.8333, 0.4605], ["C", 0.5, 0.3333, 0.4605], ["C", 0.6667, 0.6667, 0.4605], ["C", 0.8333, 0.0, 0.4605], ["C", 0.6667, 0.1667, 0.4605], ["C", 0.8333, 0.5, 0.4605], ["C", 0.0, 0.8333, 0.4605], ["C", 0.0, 0.3333, 0.4605], ["Si", 0.1667, 0.6667, 0.4205], ["Si", 0.3333, 0.0, 0.4205], ["Si", 0.1667, 0.1667, 0.4205], ["Si", 0.3333, 0.5, 0.4205], ["Si", 0.5, 0.8333, 0.4205], ["Si", 0.5, 0.3333, 0.4205], ["Si", 0.6667, 0.6667, 0.4205], ["Si", 0.8333, 0.0, 0.4205], ["Si", 0.6667, 0.1667, 0.4205], ["Si", 0.8333, 0.5, 0.4205], ["Si", 0.0, 0.8333, 0.4205], ["Si", 0.0, 0.3333, 0.4205], ["C", 1.0, 0.5, 0.4073], ["C", 0.1667, 0.8333, 0.4073], ["C", 0.0, 0.0, 0.4073], ["C", 0.1667, 0.3333, 0.4073], ["C", 0.3333, 0.6667, 0.4073], ["C", 0.3333, 0.1667, 0.4073], ["C", 0.5, 0.5, 0.4073], ["C", 0.6667, 0.8333, 0.4073], ["C", 0.5, 1.0, 0.4073], ["C", 0.6667, 0.3333, 0.4073], ["C", 0.8333, 0.6667, 0.4073], ["C", 0.8333, 0.1667, 0.4073], ["Si", 1.0, 0.5, 0.3672], ["Si", 0.1667, 0.8333, 0.3672], ["Si", 0.0, 0.0, 0.3672], ["Si", 0.1667, 0.3333, 0.3672], ["Si", 0.3333, 0.6667, 0.3672], ["Si", 0.3333, 0.1667, 0.3672], ["Si", 0.5, 0.5, 0.3672], ["Si", 0.6667, 0.8333, 0.3672], ["Si", 0.5, 1.0, 0.3672], ["Si", 0.6667, 0.3333, 0.3672], ["Si", 0.8333, 0.6667, 0.3672], ["Si", 0.8333, 0.1667, 0.3672], ["C", 0.1667, 0.6667, 0.3538], ["C", 0.3333, 0.0, 0.3538], ["C", 0.1667, 0.1667, 0.3538], ["C", 0.3333, 0.5, 0.3538], ["C", 0.5, 0.8333, 0.3538], ["C", 0.5, 0.3333, 0.3538], ["C", 0.6667, 0.6667, 0.3538], ["C", 0.8333, 0.0, 0.3538], ["C", 0.6667, 0.1667, 0.3538], ["C", 0.8333, 0.5, 0.3538], ["C", 0.0, 0.8333, 0.3538], ["C", 0.0, 0.3333, 0.3538], ["H", 0.1667, 0.6667, 0.3311], ["H", 0.3333, 0.0, 0.3311], ["H", 0.1667, 0.1667, 0.3311], ["H", 0.3333, 0.5, 0.3311], ["H", 0.5, 0.8333, 0.3311], ["H", 0.5, 0.3333, 0.3311], ["H", 0.6667, 0.6667, 0.3311], ["H", 0.8333, 0.0, 0.3311], ["H", 0.6667, 0.1667, 0.3311], ["H", 0.8333, 0.5, 0.3311], ["H", 0.0, 0.8333, 0.3311], ["H", 0.0, 0.3333, 0.3311], ["Si", 0.9973, 0.4977, 0.0019], ["Si", 0.1671, 0.8367, 0.999], ["Si", 0.0016, 0.9968, 0.9978], ["Si", 0.1643, 0.3358, 0.0002], ["Si", 0.3313, 0.6681, 0.9992], ["Si", 0.3384, 0.172, 0.9991], ["Si", 0.4992, 0.5031, 0.0013], ["Si", 0.6662, 0.8392, 0.9995], ["Si", 0.5028, 0.0025, 0.0003], ["Si", 0.6659, 0.3373, 0.001], ["Si", 0.8361, 0.6683, 0.9995], ["Si", 0.8346, 0.1674, 0.0023], ["C", 0.1644, 0.6673, 0.0127], ["C", 0.3361, 0.0038, 0.0123], ["C", 0.1681, 0.1684, 0.0114], ["C", 0.3322, 0.5016, 0.0131], ["C", 0.4991, 0.8347, 0.0135], ["C", 0.5011, 0.3364, 0.0143], ["C", 0.6685, 0.6714, 0.0119], ["C", 0.8357, 0.0004, 0.013], ["C", 0.6675, 0.1706, 0.0133], ["C", 0.8324, 0.501, 0.0138], ["C", 1.0, 0.8332, 0.0136], ["C", 0.0001, 0.3345, 0.0151], ["Si", 0.166, 0.6668, 0.0529], ["Si", 0.3337, 0.0007, 0.0528], ["Si", 0.1669, 0.1666, 0.0524], ["Si", 0.3328, 0.5001, 0.0532], ["Si", 0.4996, 0.8333, 0.0532], ["Si", 0.5, 0.3333, 0.0538], ["Si", 0.6675, 0.6683, 0.0528], ["Si", 0.8341, 0.9994, 0.053], ["Si", 0.6665, 0.1675, 0.0535], ["Si", 0.8332, 0.5002, 0.0537], ["Si", 0.9997, 0.8331, 0.053], ["Si", 0.0003, 0.3336, 0.0542], ["C", 0.1667, 0.5, 0.0666], ["C", 0.3333, 0.8333, 0.0666], ["C", 0.1667, 1.0, 0.0666], ["C", 0.3333, 0.3333, 0.0666], ["C", 0.5, 0.6667, 0.0666], ["C", 0.5, 0.1667, 0.0666], ["C", 0.6667, 0.5, 0.0666], ["C", 0.8333, 0.8333, 0.0666], ["C", 0.6667, 1.0, 0.0666], ["C", 0.8333, 0.3333, 0.0666], ["C", 0.0, 0.6667, 0.0666], ["C", 0.0, 0.1667, 0.0666], ["Si", 0.1667, 0.5, 0.1067], ["Si", 0.3333, 0.8333, 0.1067], ["Si", 0.1667, 1.0, 0.1067], ["Si", 0.3333, 0.3333, 0.1067], ["Si", 0.5, 0.6667, 0.1067], ["Si", 0.5, 0.1667, 0.1067], ["Si", 0.6667, 0.5, 0.1067], ["Si", 0.8333, 0.8333, 0.1067], ["Si", 0.6667, 1.0, 0.1067], ["Si", 0.8333, 0.3333, 0.1067], ["Si", 0.0, 0.6667, 0.1067], ["Si", 0.0, 0.1667, 0.1067], ["C", 0.1667, 0.6667, 0.12], ["C", 0.3333, 0.0, 0.12], ["C", 0.1667, 0.1667, 0.12], ["C", 0.3333, 0.5, 0.12], ["C", 0.5, 0.8333, 0.12], ["C", 0.5, 0.3333, 0.12], ["C", 0.6667, 0.6667, 0.12], ["C", 0.8333, 0.0, 0.12], ["C", 0.6667, 0.1667, 0.12], ["C", 0.8333, 0.5, 0.12], ["C", 0.0, 0.8333, 0.12], ["C", 0.0, 0.3333, 0.12], ["Si", 0.1667, 0.6667, 0.16], ["Si", 0.3333, 0.0, 0.16], ["Si", 0.1667, 0.1667, 0.16], ["Si", 0.3333, 0.5, 0.16], ["Si", 0.5, 0.8333, 0.16], ["Si", 0.5, 0.3333, 0.16], ["Si", 0.6667, 0.6667, 0.16], ["Si", 0.8333, 0.0, 0.16], ["Si", 0.6667, 0.1667, 0.16], ["Si", 0.8333, 0.5, 0.16], ["Si", 0.0, 0.8333, 0.16], ["Si", 0.0, 0.3333, 0.16], ["C", 1.0, 0.5, 0.1732], ["C", 0.1667, 0.8333, 0.1732], ["C", 0.0, 0.0, 0.1732], ["C", 0.1667, 0.3333, 0.1732], ["C", 0.3333, 0.6667, 0.1732], ["C", 0.3333, 0.1667, 0.1732], ["C", 0.5, 0.5, 0.1732], ["C", 0.6667, 0.8333, 0.1732], ["C", 0.5, 1.0, 0.1732], ["C", 0.6667, 0.3333, 0.1732], ["C", 0.8333, 0.6667, 0.1732], ["C", 0.8333, 0.1667, 0.1732], ["Si", 1.0, 0.5, 0.2133], ["Si", 0.1667, 0.8333, 0.2133], ["Si", 0.0, 0.0, 0.2133], ["Si", 0.1667, 0.3333, 0.2133], ["Si", 0.3333, 0.6667, 0.2133], ["Si", 0.3333, 0.1667, 0.2133], ["Si", 0.5, 0.5, 0.2133], ["Si", 0.6667, 0.8333, 0.2133], ["Si", 0.5, 1.0, 0.2133], ["Si", 0.6667, 0.3333, 0.2133], ["Si", 0.8333, 0.6667, 0.2133], ["Si", 0.8333, 0.1667, 0.2133], ["C", 0.1667, 0.6667, 0.2267], ["C", 0.3333, 0.0, 0.2267], ["C", 0.1667, 0.1667, 0.2267], ["C", 0.3333, 0.5, 0.2267], ["C", 0.5, 0.8333, 0.2267], ["C", 0.5, 0.3333, 0.2267], ["C", 0.6667, 0.6667, 0.2267], ["C", 0.8333, 0.0, 0.2267], ["C", 0.6667, 0.1667, 0.2267], ["C", 0.8333, 0.5, 0.2267], ["C", 0.0, 0.8333, 0.2267], ["C", 0.0, 0.3333, 0.2267], ["H", 0.1667, 0.6667, 0.2494], ["H", 0.3333, 0.0, 0.2494], ["H", 0.1667, 0.1667, 0.2494], ["H", 0.3333, 0.5, 0.2494], ["H", 0.5, 0.8333, 0.2494], ["H", 0.5, 0.3333, 0.2494], ["H", 0.6667, 0.6667, 0.2494], ["H", 0.8333, 0.0, 0.2494], ["H", 0.6667, 0.1667, 0.2494], ["H", 0.8333, 0.5, 0.2494], ["H", 0.0, 0.8333, 0.2494], ["H", 0.0, 0.3333, 0.2494], ["Si", 0.2825, 0.2183, 0.8234], ["O", 0.01, 0.8688, 0.8101], ["O", 0.3503, 0.2553, 0.7607], ["Be", 0.3056, 0.7154, 0.937], ["O", 0.0409, 0.6547, 0.6628], ["O", 0.2309, 0.2299, 0.7118], ["O", 0.4622, 0.4758, 0.7235], ["O", 0.4773, 0.9791, 0.6147], ["O", 0.3063, 0.0914, 0.8033], ["Si", 0.6802, 0.4729, 0.6299], ["O", 0.2724, 0.6418, 0.858], ["O", 0.8465, 0.4754, 0.7891], ["Si", 0.6943, 0.9318, 0.7942], ["Si", 0.5987, 0.4453, 0.8426], ["Si", 0.5093, 0.097, 0.7222], ["Si", 0.5954, 0.9386, 0.9456], ["O", 0.5316, 0.8406, 0.8692], ["O", 0.8386, 0.6293, 0.6201], ["O", 0.9374, 0.9223, 0.7599], ["Be", 0.5598, 0.9078, 0.8987], ["Be", 0.2432, 0.5781, 0.7427], ["Si", 0.3374, 0.1005, 0.7673], ["Si", 0.9086, 0.0662, 0.6369], ["O", 0.0057, 0.8031, 0.9203], ["O", 0.4624, 0.8284, 0.9242], ["O", 0.5086, 0.3867, 0.9186], ["Si", 0.6337, 0.8105, 0.6496], ["O", 0.6912, 0.3591, 0.8409], ["O", 0.1295, 0.8049, 0.6148], ["O", 0.6976, 0.674, 0.9188], ["O", 0.21, 0.2897, 0.8058], ["O", 0.0191, 0.3567, 0.7908], ["O", 0.1291, 0.4652, 0.6661], ["Be", 0.7741, 0.3662, 0.8132], ["O", 0.037, 0.6613, 0.874], ["O", 0.1534, 0.3573, 0.6145], ["O", 0.3392, 0.6866, 0.6157], ["Si", 0.4335, 0.6631, 0.8631], ["O", 0.4319, 0.3266, 0.8384], ["Be", 0.623, 0.6673, 0.8161], ["O", 0.6682, 0.5466, 0.8147], ["O", 0.807, 0.2337, 0.8763], ["O", 0.2317, 0.0922, 0.6647], ["O", 0.528, 0.0132, 0.9657], ["O", 0.1682, 0.8501, 0.9653], ["O", 0.6238, 0.2584, 0.7097], ["O", 0.321, 0.3751, 0.6538], ["Be", 0.9006, 0.2107, 0.8045], ["O", 0.6421, 0.9255, 0.7624], ["Si", 0.0198, 0.5122, 0.791], ["Be", 0.429, 0.8385, 0.6311], ["O", 0.8774, 0.4262, 0.6907], ["Be", 0.841, 0.5001, 0.9524], ["O", 0.0725, 0.9496, 0.71], ["O", 0.1706, 0.6682, 0.92], ["O", 0.5762, 0.9256, 0.8152], ["O", 0.6904, 0.0329, 0.9171], ["O", 0.864, 0.0604, 0.7983], ["Si", 0.0139, 0.6563, 0.6296], ["O", 0.1352, 0.3414, 0.9658], ["O", 0.4876, 0.111, 0.7571], ["O", 0.5444, 0.4933, 0.6169], ["Si", 0.1497, 0.6816, 0.8493], ["Si", 0.7018, 0.2117, 0.8516], ["O", 0.444, 0.5766, 0.8907], ["O", 0.4961, 0.626, 0.8356], ["Be", 0.8371, 0.6866, 0.9305], ["O", 0.0065, 0.9771, 0.9641], ["O", 0.0304, 0.1918, 0.6569], ["O", 0.199, 0.955, 0.7577], ["Be", 0.7433, 0.5527, 0.7845], ["Si", 0.0371, 0.8821, 0.7419], ["Be", 0.8226, 0.1874, 0.9056], ["Si", 0.3185, 0.3448, 0.7362], ["O", 0.2263, 0.4131, 0.7522], ["O", 0.6616, 0.3611, 0.9642], ["O", 0.8702, 0.5421, 0.9206], ["O", 0.3273, 0.668, 0.9657], ["O", 0.5098, 0.8443, 0.6577], ["O", 0.4978, 0.4874, 0.9668], ["Si", 0.9839, 0.3191, 0.9529], ["Si", 0.0311, 0.6682, 0.909], ["O", 0.1812, 0.085, 0.8447], ["O", 0.5897, 0.6489, 0.6598], ["O", 0.1241, 0.5982, 0.7652], ["O", 0.7966, 0.9416, 0.6579], ["O", 0.3902, 0.7104, 0.7419], ["Si", 0.5506, 0.8354, 0.7349], ["Si", 0.1608, 0.9491, 0.825], ["O", 0.0644, 0.5801, 0.8222], ["O", 1.0, 0.515, 0.6141], ["O", 0.8462, 0.1787, 0.9678], ["O", 0.6732, 0.5823, 0.761], ["Be", 0.0734, 0.6469, 0.738], ["O", 0.6612, 0.423, 0.662], ["Si", 0.0478, 0.5336, 0.6838], ["O", 0.3743, 0.2022, 0.9643], ["Be", 0.1601, 0.3499, 0.7823], ["O", 0.7229, 0.5504, 0.709], ["O", 0.3395, 0.195, 0.6144], ["O", 0.7892, 0.2356, 0.8205], ["Be", 0.4685, 0.5156, 0.6472], ["O", 0.9627, 0.4591, 0.9662], ["O", 0.6787, 0.3437, 0.6126], ["Be", 0.5345, 0.9415, 0.844], ["Si", 0.2212, 0.0824, 0.6979], ["O", 0.8425, 0.6447, 0.9651], ["O", 0.6628, 0.8609, 0.9647], ["O", 0.6391, 0.7552, 0.7224], ["Be", 0.906, 0.9, 0.7913], ["O", 0.5504, 0.9715, 0.7172], ["O", 0.6558, 0.8143, 0.6144], ["O", 0.9592, 0.2971, 0.9204], ["O", 0.986, 0.0035, 0.6154], ["Be", 0.0686, 0.8901, 0.9491], ["Si", 0.7197, 0.4136, 0.6941], ["Si", 0.5059, 0.3548, 0.952], ["O", 0.2227, 0.8502, 0.8377], ["Be", 0.3014, 0.2092, 0.6439], ["O", 0.8398, 0.1421, 0.6161], ["Si", 0.5727, 0.5448, 0.9018], ["Si", 0.6306, 0.6003, 0.7293], ["O", 0.6396, 0.5222, 0.8723], ["Si", 0.1575, 0.3524, 0.6486], ["O", 0.7308, 0.8021, 0.8009], ["O", 0.9824, 0.7126, 0.7403], ["O", 0.1315, 0.5911, 0.7138], ["O", 0.5427, 0.0801, 0.8543], ["O", 0.3554, 0.0622, 0.7093]]}, "definitions": "The barrier for holes is the channel's valence edge less the insulator's, and that for electrons is the insulator's conduction edge less the channel's. By our own rule, the glass's valence edge passes over one filled level for every 20 anions, which in oxides usually puts it 0.2 to 0.7 eV under the highest, and with nitrogen can put it further. Its conduction edge passes over up to as many empty levels that are spread over fewer than ten atoms.", "run_times": ["r²SCAN and HSE06 on the channel's crystal (8 atoms): 8 s on 16 vCPUs (Intel Xeon).", "melt, quench and vibrations of the glass with PET-MAD, 6 runs (125 atoms): 1,884 to 1,982 s each on 4 vCPUs (AMD EPYC).", "r²SCAN relaxation of the glass in the DFT code, 6 runs (125 atoms): 118 to 364 s each on 16 vCPUs (AMD EPYC).", "levels of the glass in the DFT code, once with HSE06 and twice with dielectric-dependent PBE0, 6 runs (125 atoms): 246 to 397 s each on 16 vCPUs (AMD EPYC, Intel Xeon).", "melt and quench of the insulator on the channel with PET-MAD, 10 runs (297 atoms): 698 to 1,826 s each on 16 vCPUs (AMD EPYC, Intel Xeon).", "r²SCAN relaxation of the stack in the DFT code, 10 runs (393 atoms): 160 to 346 s each on 16 vCPUs (AMD EPYC, Intel Xeon)."]}